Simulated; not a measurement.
{"formula": "SiO2", "space_group": "P6_3/mmc", "property": "Seebeck coefficient against doping and temperature", "of": {"carriers": "holes"}, "method": {"name": "Boltzmann equation at a constant relaxation time, on r²SCAN's bands with spin–orbit coupling", "program": "The DFT code and BoltzTraP2 26.3.1", "known_error": "In our only tests with gaps over 1 eV in r²SCAN, on three oxides and TiCoSb, whose gaps reach 2.2 eV, it fell short of all 14 measured coefficients, typically by a third. Our checks add no k-points between the lines that a note describes, so a value can occasionally be off by several times what they show, above all where many bands cross near an edge, as in a supercell."}, "notes": ["Each mass is that of one parabolic band with as many holes and the same conductivity or Seebeck coefficient.", "The values without an axis are for grains of all orientations side by side.", "While one sign of carrier conducts, the coefficient depends on how the relaxation time changes with energy, and not on its length. The second set of values has scattering in proportion to the density of states, which in doped crystals missed measurements by more, nearly always falling short, and sometimes had the wrong sign.", "Doping only moves the Fermi level in the static crystal's bands, which is crude at 10²¹ per cm³. Phonon drag and polarons are left out, and whether the crystal can be so doped or so heated isn't calculated.", "The remaining notes are on the crystal's structure and ground state.", "The gap in r²SCAN is typically 20 to 30% too narrow, by our tests."], "caution": "Some of these results are doubtful; see the notes after them.", "structure": {"cell": {"a": 5.234, "c": 8.541}, "sites": [["Si", "4f", "1/3", "2/3", 0.0624], ["O", "2c", "1/3", "2/3", 0.25], ["O", "6g", 0.5, 0, 0]], "relaxed_in": "r²SCAN", "starting_structure": "a calculated one from the Materials Project"}, "values": {"net_doping_per_cm3": [1e+18, 1e+19, 1e+20, 1e+21], "seebeck_coefficient_microvolt_per_K": {"300 K": [761, 562, 364, 168], "600 K": [818, 620, 421, 223], "900 K": [849, 650, 452, 253]}, "seebeck_coefficient_with_scattering_by_density_of_states_microvolt_per_K": {"300 K": [744, 546, 349, 163], "600 K": [816, 618, 420, 224], "900 K": [851, 652, 454, 256]}, "seebeck_coefficient_by_axis_microvolt_per_K": {"a": {"300 K": [750, 552, 354, 160], "600 K": [810, 612, 414, 216], "900 K": [844, 646, 448, 250]}, "c": {"300 K": [781, 583, 384, 182], "600 K": [830, 632, 433, 233], "900 K": [855, 657, 458, 258]}}, "conductivity_over_relaxation_time_1e18_per_ohm_m_s": {"300 K": [0.013, 0.13, 1.3, 13], "600 K": [0.012, 0.12, 1.2, 12], "900 K": [0.011, 0.11, 1.1, 11]}, "conductivity_over_relaxation_time_by_axis_1e18_per_ohm_m_s": {"a": {"300 K": [0.013, 0.13, 1.3, 12], "600 K": [0.011, 0.11, 1.1, 10], "900 K": [0.0098, 0.098, 0.97, 9.5]}, "c": {"300 K": [0.014, 0.14, 1.4, 14], "600 K": [0.014, 0.14, 1.4, 14], "900 K": [0.013, 0.13, 1.3, 13]}}, "fermi_level_below_the_valence_band_top_eV": {"300 K": [-0.17, -0.11, -0.05, 0.02], "600 K": [-0.38, -0.27, -0.14, -0.01], "900 K": [-0.61, -0.44, -0.26, -0.07]}, "conductivity_mass_in_electron_masses": {"300 K": [2.1, 2.1, 2.1, 2.2], "600 K": [2.4, 2.4, 2.4, 2.4], "900 K": [2.6, 2.6, 2.6, 2.6]}, "seebeck_mass_in_electron_masses": {"300 K": [7.9, 7.9, 7.9, 7.3], "600 K": [6.2, 6.2, 6.1, 5.8], "900 K": [5.2, 5.2, 5.2, 5.0]}, "highest_power_factor_over_relaxation_time_1e10_W_per_m_K2_s": {"300 K": 36, "600 K": 58, "900 K": 69}, "doping_at_that_power_factor_per_cm3": {"300 K": 9e+20, "600 K": 1e+21, "900 K": 1e+21}, "seebeck_coefficient_at_that_power_factor_microvolt_per_K": {"300 K": 175, "600 K": 223, "900 K": 253}, "gap_of_these_bands_eV": 6.05}, "ground_state": {"method": "r²SCAN", "program": "dft", "energy_above_hull_meV_per_atom": 24, "magnetic_order": "none"}, "notes_on_the_results": {"notes": ["The bands have a gap of 6.05 eV, against a gap of 6.06 eV without spin–orbit coupling.", "Within 0.3 eV of their top, the valence bands have maxima at Γ (one valley), at A (one valley, 0.01 eV lower), at Γ (one valley, 0.02 eV lower) and at Γ (one valley, 0.03 eV lower). Valleys with a barrier of under 15 meV between them count as one. Where two bands cross, the interpolation can make the crossing look like a valley.", "The sums count the calculated bands' states within 1.2 eV of the band edges, with BoltzTraP2's limit on the Fermi function's argument (fd._FD_XMAX) set to 60. For the second set, our script finds the mean squared velocity at each energy in bins of 0.005 meV, on up to eight randomly shifted k-meshes.", "BoltzTraP2 interpolated the bands from 209 k-points that symmetry leaves distinct, and misses further points near the edges by about 1 meV. The crystal's lattice planes lie up to 8.5 Å apart, so each k-point near a band edge was put on a line of 20 across the zone, at right angles to those planes. As a check, the sums were repeated with lines of half as many, and with a Fourier series that is smoother from one line to the next, each time with other random shifts. That changes the given tables of Seebeck coefficients and conductivities by 2% or less, with a coefficient's size taken as at least 86 μV/K and at most 500.", "The highest power factor is sought among the dopings of 10¹⁷ to 10²¹ per cm³ that give the coefficient the carriers' own sign, and leave the Fermi level within 0.5 eV of the gap. At 600 and 900 K it is still rising at one of those limits.", "The remaining notes are on the crystal's structure and ground state.", "The crystal lies 24 meV per atom above another structure of this formula, a measured one (COD 9005017) in space group P3_221."]}, "run_times": {"this_property": ["r²SCAN+SOC single point with band energies, 2 runs (12 atoms, 75 k-points): 7 s (bands at 24 k-points) and 8 s (bands at 61 k-points) on 16 vCPUs (AMD EPYC).", "r²SCAN+SOC single point with band energies (12 atoms, 75 k-points, bands at 158 k-points): 59 s on 4 vCPUs (Intel Xeon).", "BoltzTraP2, band interpolation and Boltzmann transport, 3 runs (12 atoms, 8 bands): from 13 s (209 irreducible k-points) to 15 s (114 irreducible k-points) on 4 vCPUs (AMD EPYC), summing to 42 s.", "BoltzTraP2, band interpolation and search for valleys (12 atoms, 8 bands, 57 irreducible k-points): 3 s on 4 vCPUs (Intel Xeon).", "Together these used 11 vCPU-minutes."]}}